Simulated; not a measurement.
{"formula": "MgPtCuAl", "space_group": "F-43m", "property": "relaxed structure and formation energy", "method": {"name": "r²SCAN", "program": "our DFT code", "known_error": "On alloys and other crystals with few anions or none in our tests, it missed measured formation enthalpies by 0.05 eV per atom and volumes by 1.5% on average. Its competing phases and elements may have used any of our builds. Put on one zero, their energies agreed within 0.13 meV per atom in nine of ten, but about one magnetic run in fifty ended in another state."}, "notes": ["A learned potential took the relaxation's first steps, and DFT finished it. No distortion of lower symmetry was looked for, except any that an order of spins or orbitals brings, so the crystal may be unstable against one.", "The values with spin–orbit coupling rest on a further run, with no atom moved. All the others leave it out. In our tests on six compounds, our DFT code and VASP differed by 0.01 eV per atom on average in the coupling's effect on the formation energy.", "The hull is built from a list of measured and predicted phases of these elements, in the same method. Most of those were relaxed by a learned potential and then loosely by DFT, which in a few left the potential's cell as it was.", "In our tests the cohesive energies of 22 transition metals missed by 0.4 eV per atom on average, and a compound carries its elements' errors in proportion.", "The states at the Fermi level are averaged over about 0.1 eV.", "The formation energy is relative to hcp Mg, fcc Pt, fcc Cu and fcc Al.", "Our list of phases has no other structure of this formula, so none was compared."], "values": {"formation_energy_eV_per_atom": -0.645, "energy_above_hull_meV_per_atom": 44, "cohesive_energy_eV_per_atom": 4.36, "band_gap_eV": 0.0, "states_at_fermi_level_per_eV_per_atom": 0.28, "unenhanced_sommerfeld_coefficient_mJ_per_K2_per_mol_of_atoms": 0.66, "density_g_per_cm3": 8.96, "volume_Å3_per_atom": 14.36, "magnetic_order": "none", "formation_energy_with_spin_orbit_eV_per_atom": -0.63, "band_gap_with_spin_orbit_eV": 0.0, "states_at_fermi_level_with_spin_orbit_per_eV_per_atom": 0.28, "dimensions_of_bonding": 3, "is_polar": false, "nearest_neighbours_Å": {"Cu–Al": 2.65, "Mg–Pt": 2.65, "Pt–Al": 2.65}, "neighbours": {"Mg": "4 Pt at 2.65 Å, 4 Cu at 2.65 Å and 6 Al at 3.06 Å", "Pt": "4 Al at 2.65 Å, 4 Mg at 2.65 Å and 6 Cu at 3.06 Å", "Cu": "4 Al at 2.65 Å, 4 Mg at 2.65 Å and 6 Pt at 3.06 Å", "Al": "4 Pt at 2.65 Å, 4 Cu at 2.65 Å and 6 Mg at 3.06 Å"}, "lowest_mixture_of_other_formulas": [{"formula": "MgPtAl", "space_group": "Pnma", "share_of_atoms": 0.75, "formation_energy_eV_per_atom": -0.919, "structure_is_by_analogy": true}, {"formula": "Cu", "share_of_atoms": 0.25}], "energy_above_that_mixture_meV_per_atom": 44}, "structure": {"cell": {"a": 6.124}, "sites": [["Mg", "4a", 0, 0, 0], ["Pt", "4c", 0.25, 0.25, 0.25], ["Cu", "4d", 0.75, 0.75, 0.75], ["Al", "4b", 0.5, 0.5, 0.5]], "relaxed_in": "r²SCAN", "before_relaxation": {"source": "a calculated one from the Open Quantum Materials Database", "space_group": "F-43m", "cell": {"a": 6.17}, "sites": [["Mg", "4a", 0, 0, 0], ["Pt", "4c", 0.25, 0.25, 0.25], ["Cu", "4d", 0.75, 0.75, 0.75], ["Al", "4b", 0.5, 0.5, 0.5]]}}, "notes_on_the_results": {"notes": ["No lower state came from starting with parallel spins."]}, "run_times": {"relaxation_and_ground_state": ["The learned potential PET-MAD, first guess at the structure, which DFT may not use (4 atoms): 15 s on 4 vCPUs (AMD EPYC).", "Our DFT code, r²SCAN single point, 4 runs (4 atoms): from 5 s (8×8×8 k-mesh, light settings) to 6 s (8×8×8 k-mesh, spin-polarised, light settings) on 4 vCPUs (AMD EPYC), summing to 23 s.", "Our DFT code, r²SCAN relaxation, 2 runs (4 atoms, 4 steps): 6 s (9×9×9 k-mesh) and 12 s (15×15×15 k-mesh) on 4 vCPUs (AMD EPYC).", "Our DFT code, r²SCAN single point with band energies (4 atoms, 9×9×9 k-mesh, bands at 132 k-points): 9 s on 4 vCPUs (AMD EPYC).", "Our DFT code, r²SCAN single point with density of states (4 atoms, 13×13×13 k-mesh): 11 s on 4 vCPUs (AMD EPYC).", "Our DFT code, r²SCAN+SOC single point with density of states (4 atoms, 13×13×13 k-mesh): 13 s on 16 vCPUs (AMD EPYC).", "Together these used 8.5 vCPU-minutes."]}}